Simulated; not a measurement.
{"formula": "C17H15ClO5", "space_group": "P-1", "property": "relaxed structure and formation energy", "method": {"name": "r²SCAN+rVV10", "program": "dft", "known_error": "On molecular and organic crystals with hydrogen in our tests, none with a Hubbard U, it put 14 formation energies 0.1 eV per atom below their measured enthalpies, and made volumes 5% too small, on average. Its competing phases and elements may have used any of our builds. Put on one zero, their energies agreed within 0.13 meV per atom in nine of ten, but about one magnetic run in fifty ended in another state."}, "notes": ["The hull is built from a list of measured and predicted phases of these elements, in the same method. Most of those were relaxed by a learned potential and then loosely by DFT, which in a few left the potential's cell as it was.", "The formation energy leaves out zero-point energy, which matters with so much hydrogen.", "The cohesive energy is relative to free atoms, and not to free molecules.", "An organic compound can lie far above the hull and still keep, since its bonds change only over high barriers.", "The groups are judged by their atoms' distances, and leave out bonds to metals.", "A label such as C1 counts that element's sites, in the structure's order.", "The formation energy is relative to graphite, H₂ molecules, O₂ molecules and Cl₂ molecules.", "Our list of phases has no other structure of this formula, so none was compared.", "In a crystal of molecules, the gap in r²SCAN+rVV10 was typically 35 to 45% narrower than by G₀W₀ in our tests."], "values": {"formation_energy_eV_per_atom": -0.254, "energy_above_hull_meV_per_atom": 249, "cohesive_energy_eV_per_atom": 5.03, "band_gap_eV": 2.41, "gap_is_direct": true, "least_direct_gap_eV": 2.41, "density_g_per_cm3": 1.54, "volume_Å3_per_atom": 9.52, "magnetic_order": "none", "covalent_groups_of_non_metals_per_formula_unit": {"C17H15ClO5": 1}, "dimensions_of_bonding": 0, "is_polar": false, "nearest_neighbours_Å": {"C–H": 1.08, "C–O": 1.22, "C–C": 1.38, "C–Cl": 1.73}, "neighbours": {"C1, C8 and C10": "1 O at 1.22 to 1.35 Å and 2 C at 1.39 to 1.51 Å", "C2, C3, C9, C11, C13, C14 and C16": "1 H at 1.08 Å and 2 C at 1.38 to 1.41 Å (C–C–C 118 to 121°)", "C4": "2 H at 1.09 Å (108° apart), 1 O at 1.41 Å and 1 C at 1.51 Å (O–C–C 112°)", "C5 and C12": "3 C at 1.39 to 1.48 Å", "C6 and C17": "3 H at 1.09 Å and 1 O at 1.42 to 1.43 Å", "C7": "2 O at 1.22 and 1.36 Å and 1 C at 1.47 Å", "C15": "2 C at 1.39 Å (123° apart) and 1 Cl at 1.73 Å", "H1, H2, H3, H4, H5, H6, H7, H8, H9, H10, H11, H12, H13, H14 and H15": "1 C at 1.08 to 1.09 Å", "O1, O2 and O4": "2 C at 1.34 to 1.43 Å (116 to 118° apart)", "O3 and O5": "1 C at 1.22 Å", "Cl": "1 C at 1.73 Å"}, "lowest_mixture_of_other_formulas": [{"formula": "C", "share_of_atoms": 0.421}, {"formula": "(H3O)Cl·3H2O", "space_group": "P2_1", "share_of_atoms": 0.368, "formation_energy_eV_per_atom": -1.045, "structure_is_by_analogy": true}, {"formula": "CH4", "space_group": "I-43m", "share_of_atoms": 0.132, "formation_energy_eV_per_atom": -0.258, "structure_is_from": "the Materials Project"}, {"formula": "H2O", "space_group": "R-3", "share_of_atoms": 0.079, "formation_energy_eV_per_atom": -1.067, "structure_is_from": "the Materials Project"}], "energy_above_that_mixture_meV_per_atom": 249}, "structure": {"cell": {"a": 8.035, "b": 8.916, "c": 10.522, "alpha": 85.33, "beta": 75.86, "gamma": 82.36}, "sites": [["C", "2i", 0.021, 0.2086, 0.3982], ["C", "2i", 0.0338, 0.9899, 0.7228], ["C", "2i", 0.0881, 0.8919, 0.6208], ["C", "2i", 0.0976, 0.7365, 0.9644], ["C", "2i", 0.1289, 0.0119, 0.1927], ["C", "2i", 0.1882, 0.6818, 0.4227], ["C", "2i", 0.1836, 0.9147, 0.0797], ["C", "2i", 0.189, 0.2083, 0.3147], ["C", "2i", 0.175, 0.489, 0.7852], ["C", "2i", 0.1978, 0.5887, 0.998], ["C", "2i", 0.2418, 0.111, 0.2123], ["C", "2i", 0.2443, 0.4749, 0.8961], ["C", "2i", 0.2294, 0.384, 0.6888], ["C", "2i", 0.3671, 0.3521, 0.9103], ["C", "2i", 0.3543, 0.2652, 0.7055], ["C", "2i", 0.4225, 0.2461, 0.8158], ["C", "2i", 0.4595, 0.3033, 0.2743], ["H", "2i", 0.0252, 0.2835, 0.0544], ["H", "2i", 0.1193, 0.0671, 0.7378], ["H", "2i", 0.0772, 0.5813, 0.7727], ["H", "2i", 0.1729, 0.7896, 0.8753], ["H", "2i", 0.1921, 0.5966, 0.3535], ["H", "2i", 0.2099, 0.7911, 0.3704], ["H", "2i", 0.215, 0.8946, 0.5559], ["H", "2i", 0.1761, 0.3924, 0.603], ["H", "2i", 0.2869, 0.6484, 0.4785], ["H", "2i", 0.3683, 0.1107, 0.1457], ["H", "2i", 0.4217, 0.3419, 0.9952], ["H", "2i", 0.4687, 0.3428, 0.1722], ["H", "2i", 0.4836, 0.6195, 0.6781], ["H", "2i", 0.5165, 0.1507, 0.8278], ["H", "2i", 0.4727, 0.8112, 0.7211], ["O", "2i", 0.0195, 0.6894, 0.5085], ["O", "2i", 0.0551, 0.836, 0.0685], ["O", "2i", 0.2416, 0.5672, 0.1015], ["O", "2i", 0.2841, 0.3081, 0.3445], ["O", "2i", 0.324, 0.9058, 0.0026], ["Cl", "2i", 0.4287, 0.135, 0.5849]], "relaxed_in": "r²SCAN+rVV10", "before_relaxation": {"source": "a measured one from the Crystallography Open Database", "space_group": "P-1", "cell": {"a": 8.228, "b": 9.338, "c": 10.599, "alpha": 89.06, "beta": 76.75, "gamma": 83.67}, "sites": [["C", "2i", 0.0261, 0.2065, 0.3967], ["C", "2i", 0.031, 0.9874, 0.7275], ["C", "2i", 0.0813, 0.8897, 0.624], ["C", "2i", 0.0964, 0.7348, 0.9583], ["C", "2i", 0.1251, 0.0111, 0.1903], ["C", "2i", 0.1706, 0.6805, 0.4232], ["C", "2i", 0.1789, 0.9134, 0.076], ["C", "2i", 0.1885, 0.2027, 0.3147], ["C", "2i", 0.1905, 0.4855, 0.7787], ["C", "2i", 0.1915, 0.5993, 0.9935], ["C", "2i", 0.2367, 0.1067, 0.2122], ["C", "2i", 0.2449, 0.4828, 0.8935], ["C", "2i", 0.247, 0.3768, 0.6871], ["C", "2i", 0.3572, 0.3669, 0.9157], ["C", "2i", 0.3586, 0.2648, 0.7128], ["C", "2i", 0.4143, 0.2581, 0.8249], ["C", "2i", 0.4543, 0.2941, 0.2765], ["H", "2i", 0.0054, 0.2887, 0.0642], ["H", "2i", 0.1037, 0.0521, 0.741], ["H", "2i", 0.1148, 0.5615, 0.7632], ["H", "2i", 0.1644, 0.777, 0.8828], ["H", "2i", 0.1783, 0.6054, 0.3606], ["H", "2i", 0.1871, 0.7704, 0.3793], ["H", "2i", 0.1872, 0.8894, 0.569], ["H", "2i", 0.2108, 0.3791, 0.6101], ["H", "2i", 0.2554, 0.6582, 0.4716], ["H", "2i", 0.343, 0.105, 0.1576], ["H", "2i", 0.3938, 0.3631, 0.9926], ["H", "2i", 0.4584, 0.3204, 0.188], ["H", "2i", 0.4888, 0.6403, 0.6849], ["H", "2i", 0.4896, 0.1814, 0.8397], ["H", "2i", 0.4918, 0.8021, 0.7206], ["O", "2i", 0.01, 0.6917, 0.5087], ["O", "2i", 0.0534, 0.8373, 0.0618], ["O", "2i", 0.2269, 0.5869, 0.0987], ["O", "2i", 0.2833, 0.3003, 0.3464], ["O", "2i", 0.3149, 0.9025, 0.0029], ["Cl", "2i", 0.4341, 0.1279, 0.5981]]}}, "measured": ["Measured at 296 K: a = 8.228 Å, b = 9.338 Å, c = 10.599 Å, α = 89.06°, β = 76.75° and γ = 83.67° (Fun et al., Acta Crystallographica E, 2011; COD 2232723). The relaxed volume is 8.2% smaller. In the measured cell, the relaxed fractional coordinates put every atom but H within 0.22 Å of its measured place, and every H within 0.35 Å. A measured place of H is often rough, above all where it was found with X-rays, which hardly see H and put it too near the atom that it is bonded to."], "notes_on_the_results": {"notes": ["DFT reaches this structure both by itself and after a learned potential has taken the relaxation's first steps. No distortion of lower symmetry was looked for, except any that an order of spins or orbitals brings, so the crystal may be unstable against one.", "Its volume ends 8% smaller than in the measured structure from which it began. The calculation leaves out thermal and zero-point expansion.", "The strongest bonds, judged by their lengths, form separate C₁₇H₁₅O₅Cl groups, and the shortest contact between those is H–H at 1.99 Å. Between atoms other than H it is Cl–Cl at 3.04 Å.", "No moments survive from a start with parallel spins.", "The band gap is direct, at the zone-boundary point k = (0, 0.5, 0). Here k is in the reciprocal axes of the conventional cell."]}, "run_times": {"relaxation_and_ground_state": ["The learned potential PET-MAD, first guess at the structure, which DFT may not use (76 atoms): 41 s on 4 vCPUs (Intel Xeon).", "r²SCAN+rVV10 single point, 2 runs (76 atoms, 18 k-points, spin-polarised): 23 to 27 s each on 16 vCPUs (Intel Xeon).", "r²SCAN+rVV10 relaxation, 5 runs (76 atoms): from 20 s (18 k-points, 2 steps) to 83 s (18 k-points, 14 steps) on 16 vCPUs (Intel Xeon), summing to 3.8 min.", "r²SCAN+rVV10 single point with band energies, 2 runs (76 atoms, 18 k-points): 20 s (bands at 16 k-points) and 63 s (bands at 68 k-points) on 16 vCPUs (Intel Xeon).", "Together these used 98 vCPU-minutes."]}}